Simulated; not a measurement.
{"formula": "ScFeCo4", "space_group": "F-43m", "property": "plasma frequency and Fermi velocity", "method": {"name": "r²SCAN", "program": "The DFT code and BoltzTraP2 26.3.1", "known_error": "In our tests on 28 metals, its plasma frequencies missed the measured ones by 13% in the median and were mostly too high, most of all in the magnets Fe and FeSn, at 1.7 and 2.6 times the measured."}, "notes": ["BoltzTraP2 interpolated the bands from 104 irreducible k-points. The sums over the Fermi surface are at 300 K, without spin–orbit coupling. The plasma frequency is Drude's, unscreened. All electrons are taken to have one mean free path λ, which isn't calculated. Correlations that make electrons heavier are left out.", "These are the figures of the magnetic order that is given, and can change much with that order.", "The remaining notes are on the crystal's structure and ground state.", "r²SCAN puts the magnetic metals Cr, Fe and Co too low in energy beside many of their compounds, so one that has been made can seem unstable, most of all where that element is among its competing phases.", "r²SCAN can give a metal moments that are too large, or that the real one lacks, and can choose the wrong order."], "structure": {"cell": {"a": 6.719}, "sites": [["Sc", "4a", 0, 0, 0], ["Fe", "4c", 0.25, 0.25, 0.25], ["Co", "16e", 0.6246, 0.6246, 0.6246]], "relaxed_in": "r²SCAN", "starting_structure": "a calculated one from the Alexandria database"}, "values": {"plasma_frequency_eV": 4.16, "rms_fermi_velocity_1e5_m_per_s": 2.97, "resistivity_times_mean_free_path_1e-16_ohm_m2": 11.1, "spin_polarisation_of_current_percent": 41}, "ground_state": {"method": "r²SCAN", "program": "dft", "energy_above_hull_meV_per_atom": 69, "magnetic_order": "ferromagnetic"}, "notes_on_the_results": {"notes": ["The mean plasma frequency is 3.50 eV for the majority spin and 2.26 eV for the minority spin, which add in squares. In these sums the two spins have 0.12 and 0.83 states per eV and atom, with root-mean-square velocities of 7.05 and 1.72 × 10⁵ m/s. With one relaxation time, the current's spin polarisation is 41%, in favour of the majority spin."]}, "run_times": {"this_property": ["r²SCAN single point with band energies, 2 runs (6 atoms, 11×11×11 k-mesh, spin-polarised): 26 s (bands at 45 k-points) and 27 s (bands at 104 k-points) on 4 vCPUs (AMD EPYC).", "r²SCAN single point with band energies (6 atoms, 11×11×11 k-mesh, bands at 320 k-points, spin-polarised): 21 s on 16 vCPUs (AMD EPYC).", "BoltzTraP2, band interpolation and Boltzmann transport, 2 runs (6 atoms): 18 s (11 bands, 45 irreducible k-points) and 19 s (12 bands, 104 irreducible k-points) on 4 vCPUs (AMD EPYC).", "Together these used 12 vCPU-minutes."]}}